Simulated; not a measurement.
{"formula": "Bi2Se4Cl7", "space_group": "P-1", "property": "spin–orbit splittings at the band edges", "method": {"name": "r²SCAN with spin–orbit coupling", "program": "dft", "known_error": "In our tests on 11 semiconductors with no atom heavier than tellurium, r²SCAN's split-off energies were typically 5% under the measured ones (in Carrier and Wei, arXiv:cond-mat/0403409), while its gaps are usually too narrow, and its spin splittings have had only one test against measurement (Sakano et al., arXiv:1205.3005)."}, "notes": ["The bands, and so the gap, were made self-consistent with spin–orbit coupling, with no atom moved.", "The crystal has an inversion, which with time reversal keeps every level twofold, so no band's spins are split.", "Coordinates of k are in the reciprocal axes of the conventional cell."], "caution": "The crystal's structure or ground state is in some doubt; see the notes after the results.", "structure": {"cell": {"a": 10.363, "b": 11.641, "c": 13.467, "alpha": 75.8, "beta": 85.77, "gamma": 68.82}, "sites": [["Bi", "2i", -0.0066, 0.1664, 0.1937], ["Bi", "2i", 0.2156, 0.9657, 0.5042], ["Bi", "2i", 0.323, 0.9436, 0.0085], ["Bi", "2i", 0.3633, 0.1638, 0.6853], ["Se", "2i", 0.0603, 0.5098, 0.3057], ["Se", "2i", 0.1269, 0.6029, 0.4184], ["Se", "2i", 0.1405, 0.6147, 0.1574], ["Se", "2i", 0.2486, 0.4522, 0.0736], ["Se", "2i", 0.3591, 0.4702, 0.4187], ["Se", "2i", 0.4, 0.307, 0.2053], ["Se", "2i", 0.4036, 0.5869, 0.2618], ["Se", "2i", 0.4589, 0.5724, 0.8185], ["Cl", "2i", 0.0269, 0.9301, 0.3916], ["Cl", "2i", 0.0933, 0.5934, 0.8416], ["Cl", "2i", 0.1291, 0.2031, 0.0268], ["Cl", "2i", 0.1675, 0.1161, 0.7993], ["Cl", "2i", 0.1726, 0.8992, 0.1649], ["Cl", "2i", 0.1943, 0.7649, 0.6293], ["Cl", "2i", 0.1987, 0.1524, 0.3016], ["Cl", "2i", 0.207, 0.2333, 0.5258], ["Cl", "2i", 0.2419, 0.7807, 0.934], ["Cl", "2i", 0.2953, 0.4022, 0.6757], ["Cl", "2i", 0.3942, 0.7962, 0.4138], ["Cl", "2i", 0.4343, 0.9261, 0.6256], ["Cl", "2i", 0.4606, 0.0198, 0.1332], ["Cl", "2i", 0.473, 0.2647, 0.9234]], "relaxed_in": "r²SCAN+rVV10", "starting_structure": "a calculated one from the Materials Project"}, "values": {"r²SCAN_gap_without_the_coupling_eV": 1.11, "r²SCAN_gap_with_the_coupling_eV": 1.11, "valence_top_at": "zone-boundary point k = (0.5, 0, −0.5)", "conduction_bottom_at": "zone-boundary point k = (0, 0.5, 0.5)", "valence_spin_splitting_meV": 0, "valence_spin_splitting_coefficient_α_eV_Å": 0, "conduction_spin_splitting_meV": 0, "conduction_spin_splitting_coefficient_α_eV_Å": 0}, "ground_state": {"method": "r²SCAN+rVV10", "program": "dft", "energy_above_hull_meV_per_atom": 4, "magnetic_order": "none"}, "notes_on_the_results": {"notes": ["Without the coupling, neither edge is a threefold level that lies clear of the other bands, so no split-off energy is given.", "The remaining notes are on the crystal's structure and ground state.", "Spin–orbit coupling narrows the gap in r²SCAN+rVV10 little, if at all. In our tests on such compounds of Pb, Bi or Po, that gap was typically 20 to 30% narrower than HSE06's, which may itself be too wide."]}, "run_times": {"this_property": ["r²SCAN single point, 2 runs (52 atoms): 14 s (8 k-points) and 42 s (36 k-points) on 16 vCPUs.", "r²SCAN single point with band energies, 3 runs (52 atoms, 8 k-points): from 22 s (bands at 15 k-points) to 1.7 min (bands at 59 k-points) on 16 vCPUs, summing to 3.0 min.", "r²SCAN+SOC single point with band energies (52 atoms, 8 k-points, with a search for the band edges over many further k-points): 89 s on 16 vCPUs (AMD EPYC).", "Together these used 86 vCPU-minutes."]}}